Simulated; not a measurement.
{"formula": "CaMg4Si2", "space_group": "P4_2/mnm", "property": "electric field gradients and quadrupole couplings", "method": {"name": "r²SCAN", "program": "dft", "known_error": "In our tests on 74 crystals, 83 quadrupole couplings of various elements lay typically 10% from the measured ones, and within 25% four times in five, though small ones can be far off."}, "notes": ["The gradients are for atoms at rest. Vzz is the tensor's principal value of largest size. A coupling is the size of eQVzz/h, for the isotope's tabulated quadrupole moment Q (Stone, IAEA, INDC(NDS)-0833, 2021)."], "caution": "Some of these results are doubtful; see the notes after them.", "structure": {"cell": {"a": 8.43, "c": 4.258}, "sites": [["Ca", "2a", 0, 0, 0], ["Mg", "8i", 0.1646, 0.5907, 0], ["Si", "4f", 0.2925, 0.2925, 0]], "relaxed_in": "r²SCAN", "starting_structure": "a calculated one from the Alexandria database"}, "values": {"sites": {"Ca": {"Vzz_1e21_V_per_m2": 0.61, "asymmetry": 0.21, "isotope": "43Ca", "quadrupole_coupling_size_MHz": 0.606, "highest_NQR_line_MHz": 0.129}, "Mg": {"Vzz_1e21_V_per_m2": 0.75, "asymmetry": 0.92, "Vzz_axis": "at right angles to c", "isotope": "25Mg", "quadrupole_coupling_size_MHz": 3.62, "highest_NQR_line_MHz": 0.968}, "Si": {"Vzz_1e21_V_per_m2": -1.75, "asymmetry": 0.83}}}, "ground_state": {"method": "r²SCAN", "program": "dft", "energy_above_hull_meV_per_atom": 66, "magnetic_order": "none"}, "notes_on_the_results": {"notes": ["At Ca and Si, a coarser mesh of k-points may change the gradient by up to a quarter, or by 0.04 × 10²¹ V/m² where it is small.", "Where the asymmetry is near 1, Vzz's sign and axis say little."]}, "run_times": {"this_property": ["r²SCAN single point with electric field gradients (14 atoms, 648 k-points): 6 s on 16 vCPUs (AMD EPYC).", "r²SCAN single point with electric field gradients (14 atoms, 300 k-points): 15 s on 4 vCPUs (Intel Xeon).", "Together these used 2.6 vCPU-minutes."]}}